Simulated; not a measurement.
{"formula": "Ru5GaAl6", "space_group": "Immm", "property": "plasma frequency and Fermi velocity", "method": {"name": "r²SCAN", "program": "The DFT code and BoltzTraP2 26.3.1", "known_error": "In our tests on 28 metals, its plasma frequencies missed the measured ones by 13% in the median and were mostly too high, most of all in the magnets Fe and FeSn, at 1.7 and 2.6 times the measured."}, "notes": ["BoltzTraP2 interpolated the bands from 210 irreducible k-points. The sums over the Fermi surface are at 300 K, without spin–orbit coupling. The plasma frequency is Drude's, unscreened. All electrons are taken to have one mean free path λ, which isn't calculated. Correlations that make electrons heavier are left out."], "structure": {"cell": {"a": 4.217, "b": 6.19, "c": 12.399}, "sites": [["Ru", "2a", 0, 0, 0], ["Ru", "4i", 0, 0, 0.3536], ["Ru", "4j", 0.5, 0, 0.1716], ["Ga", "2d", 0.5, 0, 0.5], ["Al", "4h", 0, 0.2844, 0.5], ["Al", "8l", 0, 0.2323, 0.1748]], "relaxed_in": "r²SCAN", "starting_structure": "a calculated one from the Alexandria database"}, "values": {"plasma_frequency_eV": 3.43, "rms_fermi_velocity_1e5_m_per_s": 6.35, "resistivity_times_mean_free_path_1e-16_ohm_m2": 28.4, "lowest_plasma_frequency_eV": 2.61, "highest_plasma_frequency_eV": 4.58, "resistivity_times_mean_free_path_along_best_axis_1e-16_ohm_m2": 17.6, "resistivity_times_mean_free_path_along_worst_axis_1e-16_ohm_m2": 41.4}, "ground_state": {"method": "r²SCAN", "program": "dft", "energy_above_hull_meV_per_atom": 8, "magnetic_order": "none"}, "notes_on_the_results": {"notes": ["The plasma frequency is 4.58 eV along a, 2.74 along c and 2.61 along b, with a root mean square of 3.43. On their own k-mesh, these sums have 0.15 states per eV and atom at the Fermi level.", "The resistivity times λ is 17.6 × 10⁻¹⁶ Ω m² along a, 40.0 along b and 41.4 along c, with a harmonic mean of 28.4."]}, "run_times": {"this_property": ["r²SCAN single point with band energies, 3 runs (12 atoms, 320 k-points): from 8 s (bands at 93 k-points) to 14 s (bands at 320 k-points) on 16 vCPUs (AMD EPYC), summing to 35 s.", "BoltzTraP2, band interpolation and Boltzmann transport, 2 runs (12 atoms, 4 bands): 4 s (93 irreducible k-points) and 5 s (210 irreducible k-points) on 4 vCPUs (Intel Xeon).", "Together these used 9.9 vCPU-minutes."]}}